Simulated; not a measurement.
{"formula": "KCu2TcCl8", "space_group": "P-1", "property": "effective masses", "method": {"name": "r²SCAN+rVV10 without spin–orbit coupling or phonons, as the bare bands' conductivity masses, averaged over each edge's carriers at 300 K", "program": "The DFT code and BoltzTraP2 26.3.1"}, "notes": ["A carrier's mass is the harmonic mean over directions.", "The distance to the next band is the least at one k-point, among the states within 0.1 eV of the edge.", "The moments are held in their order, which a real crystal may have lost at 300 K. Another order, even of nearly the same energy, can halve or double a heavy mass.", "The remaining notes are on the crystal's structure and ground state.", "r²SCAN binds monovalent Cu in halides too weakly against divalent Cu and the metal, by 0.3 to 0.5 eV for each Cu atom in our tests against measurement. So it makes the real CuCl, CuBr and CuI unstable, and halides with less Cu too stable.", "Without a U, the gap in r²SCAN+rVV10 of a compound with moments on an open d shell can be several times too narrow.", "r²SCAN+rVV10 can choose the wrong magnetic order, or give one to a crystal that really has none."], "caution": "Some of these results are doubtful; see the notes after them.", "structure": {"cell": {"a": 5.98, "b": 6.45, "c": 8.125, "alpha": 72.09, "beta": 81.18, "gamma": 83.93}, "sites": [["K", "1a", 0, 0, 0], ["Cu", "2i", 0.4879, 0.5163, 0.8116], ["Tc", "1g", 0, 0.5, 0.5], ["Cl", "2i", 0.0901, 0.5114, 0.7739], ["Cl", "2i", 0.1619, 0.8323, 0.3618], ["Cl", "2i", 0.352, 0.3036, 0.4558], ["Cl", "2i", 0.5005, 0.7714, 0.9539]], "relaxed_in": "r²SCAN+rVV10", "starting_structure": "a calculated one from the Alexandria database"}, "values": {"electron_mass_mₑ": 12, "electron_masses_by_direction_mₑ": {"at 4° from [011]": 8.5, "at 17° from [01−1]": 12, "at 6° from the normal to the bc plane": 20}, "electron_density_of_states_mass_mₑ": 6.6, "effective_density_of_conduction_states_at_300_K_per_cm3": 4.2e+20, "distance_to_the_next_conduction_band_of_its_spin_eV": 0.73, "hole_mass_mₑ": 7.8, "hole_masses_by_direction_mₑ": {"at 11° from [10−1]": 3.6, "at 19° from a": 13, "normal to the ac plane": 35}, "hole_density_of_states_mass_mₑ": 7.7, "effective_density_of_valence_states_at_300_K_per_cm3": 5.3e+20, "distance_to_the_next_valence_band_of_its_spin_eV": 0.23}, "ground_state": {"method": "r²SCAN+rVV10", "program": "dft", "energy_above_hull_meV_per_atom": 37, "magnetic_order": "antiferromagnetic"}, "notes_on_the_results": {"notes": ["The gap of these bands, 0.39 eV, is well under HSE06's, 0.98, but HSE06 can overstate the gaps of such compounds, so either may be the nearer.", "The magnetic cell is twice as large as the crystal's primitive cell. That folds the bands, so the next band can be the same one, brought from another wavevector."], "on_the_method": {"known_error": "We have no test on magnets or on bands as narrow as its electrons' and holes', whose masses depend strongly on the functional, and whose real carriers often hop as small polarons."}}, "run_times": {"this_property": ["r²SCAN+rVV10 single point with band energies, 4 runs (24 atoms, 180 k-points, spin-polarised): from 60 s (bands at 51 k-points) to 7.9 min (bands at 292 k-points) on 16 vCPUs, summing to 16 min.", "BoltzTraP2, band interpolation and Boltzmann transport (24 atoms, 8 bands, 311 irreducible k-points): 4 s on 4 vCPUs (AMD EPYC).", "Together these used 4.4 vCPU-hours."]}}